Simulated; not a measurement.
{"formula": "Gd4Al4O11", "space_group": "Pm", "property": "magnetic ordering temperature, exchange couplings and magnons", "method": {"name": "r²SCAN fit to collinear orders' energies, with a classical Monte Carlo", "program": "The DFT code and UppASD 6.0.2", "known_error": "Our tests had too few crystals with such spins to give its error."}, "notes": ["The couplings are from the energies of collinear orders, with the relaxed crystal held. 70 runs were made, in cells of up to 38 atoms. The k-meshes have 27 to 54 points.", "The Curie–Weiss temperature is much rougher than an ordering temperature, and can have the wrong sign where couplings compete.", "A coupling's neighbours are the number of such pairs that an atom of its first site has, on average.", "With the same couplings, quantum spins S would have mean-field and Curie–Weiss temperatures (S + 1)/S times as large as these classical ones.", "The model leaves out the spins' dipolar energy, which matters where they order at a few kelvin.", "An element's sites are numbered as they come in the structure.", "The remaining notes are on the crystal's structure and ground state.", "The gap in r²SCAN is typically 20 to 30% too narrow, by our tests.", "r²SCAN can choose the wrong magnetic order, or give one to a crystal that really has none."], "values": {"curie_temperature_K": 8.9, "mean_field_temperature_K": 19, "curie_weiss_temperature_K": -8.9, "model_keeps_the_order": true, "magnon_bandwidth_meV": 2.9, "mean_spins_with_what_they_induce_μB": {"Gd1": 7.0, "Gd2": 7.0, "Gd3": 7.0, "Gd4": 7.0}, "chief_couplings": [{"pair": "Gd3–Gd4", "distance_Å": 3.67, "neighbours": 1, "spins": "opposed", "J_meV": -0.77}, {"pair": "Gd3–Gd4", "distance_Å": 3.68, "neighbours": 1, "spins": "opposed", "J_meV": -0.33}, {"pair": "Gd3–Gd4", "distance_Å": 3.76, "neighbours": 1, "spins": "opposed", "J_meV": -1.78}, {"pair": "Gd3–Gd4", "distance_Å": 3.8, "neighbours": 1, "spins": "opposed", "J_meV": 0.2}, {"pair": "Gd1–Gd2", "distance_Å": 3.67, "neighbours": 2, "spins": "opposed", "J_meV": -0.51}, {"pair": "Gd1–Gd2", "distance_Å": 3.77, "neighbours": 1, "spins": "opposed", "J_meV": -0.22}, {"pair": "Gd1–Gd2", "distance_Å": 3.79, "neighbours": 1, "spins": "opposed", "J_meV": -0.25}, {"pair": "Gd2–Gd3", "distance_Å": 3.73, "neighbours": 2, "spins": "opposed", "J_meV": -0.51}, {"pair": "Gd2–Gd3", "distance_Å": 6.15, "neighbours": 2, "spins": "opposed", "J_meV": -0.01}, {"pair": "Gd2–Gd3", "distance_Å": 6.37, "neighbours": 2, "spins": "opposed", "J_meV": -0.01}, {"pair": "Gd1–Gd4", "distance_Å": 3.73, "neighbours": 2, "spins": "opposed", "J_meV": -0.63}, {"pair": "Gd1–Gd4", "distance_Å": 6.13, "neighbours": 2, "spins": "opposed", "J_meV": 0.14}, {"pair": "Gd1–Gd4", "distance_Å": 6.37, "neighbours": 2, "spins": "opposed", "J_meV": 0.0}, {"pair": "Gd2–Gd4", "distance_Å": 5.06, "neighbours": 2, "spins": "parallel", "J_meV": -0.09}, {"pair": "Gd2–Gd4", "distance_Å": 5.47, "neighbours": 4, "spins": "parallel", "J_meV": 0.03}, {"pair": "Gd1–Gd3", "distance_Å": 5.07, "neighbours": 4, "spins": "parallel", "J_meV": -0.04}, {"pair": "Gd1–Gd3", "distance_Å": 5.47, "neighbours": 4, "spins": "parallel", "J_meV": 0.05}, {"pair": "Gd1–Gd1", "distance_Å": 5.24, "neighbours": 2, "spins": "parallel", "J_meV": 0.06}, {"pair": "Gd2–Gd2", "distance_Å": 5.24, "neighbours": 2, "spins": "parallel", "J_meV": 0.05}, {"pair": "Gd3–Gd3", "distance_Å": 5.24, "neighbours": 2, "spins": "parallel", "J_meV": 1.55}, {"pair": "Gd3–Gd3", "distance_Å": 5.3, "neighbours": 2, "spins": "parallel", "J_meV": 0.06}, {"pair": "Gd3–Gd3", "distance_Å": 7.44, "neighbours": 2, "spins": "parallel", "J_meV": 0.03}, {"pair": "Gd4–Gd4", "distance_Å": 5.24, "neighbours": 2, "spins": "parallel", "J_meV": 0.07}, {"pair": "Gd4–Gd4", "distance_Å": 5.3, "neighbours": 2, "spins": "parallel", "J_meV": -0.17}, {"pair": "Gd4–Gd4", "distance_Å": 7.44, "neighbours": 2, "spins": "parallel", "J_meV": -0.02}]}, "structure": {"cell": {"a": 5.243, "b": 7.415, "c": 5.298, "beta": 90.17}, "sites": [["Gd", "1a", 0, 0, 0], ["Gd", "1a", 0.4848, 0, 0.5013], ["Gd", "1b", 0.4994, 0.5, 0.5746], ["Gd", "1b", 0.9855, 0.5, 0.0781], ["Al", "2c", 0.4931, 0.2511, 0.0383], ["Al", "2c", 0.9919, 0.2515, 0.5392], ["O", "1a", 0.5633, 0, 0.0547], ["O", "1a", 0.9211, 0, 0.5516], ["O", "1b", 0.422, 0.5, 0.0233], ["O", "2c", 0.2094, 0.2144, 0.2553], ["O", "2c", 0.2766, 0.2126, 0.7536], ["O", "2c", 0.7098, 0.2891, 0.3228], ["O", "2c", 0.7767, 0.2862, 0.823]], "relaxed_in": "r²SCAN", "starting_structure": "a calculated one from the Open Quantum Materials Database"}, "ground_state": {"method": "r²SCAN", "program": "dft", "energy_above_hull_meV_per_atom": 75, "magnetic_order": "ferrimagnetic"}, "notes_on_the_results": {"notes": ["They are fitted to E = −Σ J e·e over pairs of unit vectors, so a positive J favours parallel spins. There are 38 couplings, out to 7.4 Å, which take in those of longer bonds. Of the couplings, 9 are too small to tell from none, and taken as none. The fit has no separate term for 4 bonds within that reach. The fit misses the energies by 0.01 meV per spin, where those energies span 3.4 meV per spin.", "All of one atom's couplings add up to: Gd1 +2.61, Gd2 +2.60, Gd3 +7.04, Gd4 +3.36 meV. In such a sum each counts as positive where it favours this order. In the model, parallel spins lie 3.1 meV per spin above this order, with the structure held.", "In the model this order is stable against every small turn, so no spiral, canting or other order lies lower.", "The magnons are from linear spin-wave theory without anisotropy, and long waves travel at 0.46 km/s in the fastest direction and 0.08 in the slowest.", "The remaining notes are on the crystal's structure and ground state.", "Its opposed Gd moments are equal, as in an antiferromagnet, and it counts as ferrimagnetic only because no symmetry relates their sites."]}, "run_times": {"this_property": ["r²SCAN single point, 8 runs (19 atoms, 54 k-points, spin-polarised): 27 to 34 s each on 4 vCPUs (AMD EPYC), summing to 4.2 min.", "r²SCAN single point, 62 runs (38 atoms, spin-polarised): from 11 s to 32 s (both of those: 3×3×3 k-mesh) on 16 vCPUs (AMD EPYC), summing to 22 min.", "UppASD, classical Heisenberg Monte Carlo temperature scan with the model's ground state and spin waves (4 spins and 42 couplings per cell, supercells of some thousands of spins): 19 s on 16 vCPUs (Intel Xeon).", "Together these used 6.2 vCPU-hours."]}}